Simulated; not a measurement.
{"formula": "Ga5I4Br", "space_group": "I4", "property": "relaxed structure and formation energy", "method": {"name": "r²SCAN+rVV10", "program": "our DFT code"}, "notes": ["The values with spin–orbit coupling rest on a further run, with no atom moved. All the others leave it out. In our tests on six compounds, our DFT code and VASP differed by 0.01 eV per atom on average in the coupling's effect on the formation energy.", "The hull is built from a list of measured and predicted phases of these elements, in the same method. Most of those were relaxed by a learned potential and then loosely by DFT, which in a few left the potential's cell as it was.", "A label such as Ga1 counts that element's sites, in the structure's order.", "Our list of phases has no other structure of this formula, so none was compared.", "The gap of a halide in r²SCAN+rVV10 is typically 25 to 35% too narrow, by our tests."], "structure": {"cell": {"a": 10.177, "c": 6.463}, "sites": [["Ga", "2a", 0, 0, 0], ["Ga", "8c", 0.0969, 0.2901, 0.4937], ["I", "8c", 0.0933, 0.3039, 0.9975], ["Br", "2a", 0, 0, 0.4549]], "relaxed_in": "r²SCAN+rVV10", "before_relaxation": {"source": "a calculated one from the Alexandria database", "space_group": "I4", "cell": {"a": 10.375, "c": 6.6}, "sites": [["Ga", "2a", 0, 0, 0], ["Ga", "8c", 0.0969, 0.2907, 0.4786], ["I", "8c", 0.0947, 0.3025, 0.9795], ["Br", "2a", 0, 0, 0.4576]]}}, "values": {"formation_energy_eV_per_atom": -0.305, "energy_above_hull_meV_per_atom": 120, "cohesive_energy_eV_per_atom": 2.55, "band_gap_eV": 1.47, "gap_is_direct": true, "least_direct_gap_eV": 1.47, "density_g_per_cm3": 4.65, "volume_Å3_per_atom": 33.47, "magnetic_order": "none", "formation_energy_with_spin_orbit_eV_per_atom": -0.294, "band_gap_with_spin_orbit_eV": 1.43, "least_direct_gap_with_spin_orbit_eV": 1.43, "dimensions_of_bonding": 3, "is_polar": true, "nearest_neighbours_Å": {"Ga–Br": 2.94, "Ga–I": 3.21}, "neighbours": {"Ga1": "2 Br at 2.94 and 3.52 Å and 4 I at 3.24 Å", "Ga2": "1 Br at 3.12 Å and 5 I at 3.21 to 3.29 Å [GaBrI₅ octahedron, angles 86 to 97°]", "I": "6 Ga at 3.21 to 3.29 Å", "Br": "6 Ga (1 at 2.94, 4 at 3.12 and 1 at 3.52 Å)"}, "lowest_mixture_of_other_formulas": [{"formula": "GaI2", "space_group": "C2/m", "share_of_atoms": 0.6, "formation_energy_eV_per_atom": -0.499, "structure_is_by_analogy": true}, {"formula": "Ga", "share_of_atoms": 0.25}, {"formula": "GaBr2", "space_group": "C2/m", "share_of_atoms": 0.15, "formation_energy_eV_per_atom": -0.838, "structure_is_from": "Alexandria"}], "energy_above_that_mixture_meV_per_atom": 120}, "notes_on_the_results": {"notes": ["DFT reaches this structure both by itself and after a learned potential has taken the relaxation's first steps. No distortion of lower symmetry was looked for, except any that an order of spins or orbitals brings, so the crystal may be unstable against one.", "Through its 4 I and 2 Br, Ga1 shares edges with 12 Ga, and corners with 6 Ga (Ga–I/Br–Ga 175 to 180°). Through its 5 I and 1 Br, Ga2 shares edges with 12 Ga, and corners with 6 Ga (Ga–Br/I–Ga 171 to 178°).", "The formation energy is relative to α-Ga, solid I₂ and solid Br₂.", "The GaI₂ in the mixture lies 15 meV per atom below a measured form, which is in space group R3c (COD 1537330).", "No moments survive from a start with parallel spins.", "The band gap is direct, at the zone-boundary point k = (0.5, 0, 0.5). Here k is in the reciprocal axes of the conventional cell."], "on_the_method": {"known_error": "On compounds with a large volume per atom in our tests, it missed measured formation enthalpies by 0.06 eV per atom and volumes by 1.7% on average. Its competing phases and elements may have used any of our builds. Put on one zero, their energies agreed within 0.13 meV per atom in nine of ten, but about one magnetic run in fifty ended in another state."}}, "run_times": {"relaxation_and_ground_state": ["The learned potential PET-MAD, first guess at the structure, which DFT may not use (10 atoms): 10 s on 4 vCPUs (AMD EPYC).", "Our DFT code, r²SCAN+rVV10 single point, 3 runs (10 atoms): from 11 s (3×3×3 k-mesh) to 27 s (32 k-points, spin-polarised) on 4 vCPUs (Intel Xeon), summing to 65 s.", "Our DFT code, r²SCAN+rVV10 relaxation, 4 runs (10 atoms): from 16 s (3×3×3 k-mesh, 3 steps) to 47 s (32 k-points, 7 steps) on 4 vCPUs (Intel Xeon), summing to 2.0 min.", "Our DFT code, r²SCAN+rVV10 relaxation (10 atoms, 108 k-points, 3 steps): 15 s on 16 vCPUs (Intel Xeon).", "Our DFT code, r²SCAN+rVV10 single point with band energies, 2 runs (10 atoms, 32 k-points): 26 s (bands at 24 k-points) and 34 s (bands at 38 k-points) on 4 vCPUs (Intel Xeon).", "Our DFT code, r²SCAN+rVV10+SOC single point with band energies (10 atoms, 3×3×3 k-mesh, bands at 9 k-points): 29 s on 16 vCPUs (Intel Xeon).", "Together these used 29 vCPU-minutes."]}}